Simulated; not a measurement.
{"formula": "Cs2ZnSn3Se8", "space_group": "P2_12_12_1", "property": "relaxed structure and ground state", "method": {"name": "B3LYP", "program": "dft", "in_general": "The crystal is relaxed with density functional theory in a plane-wave PAW code, using B3LYP, a hybrid functional that was fitted to molecules, with a fifth of exact exchange, with spin. DFT starts from a learned potential's guess (PET-MAD or PET-OMat) where that lies near the starting structure, and from the starting structure too where the guess goes far. A few collinear magnetic orders are tried wherever a moment survives, and the relaxation keeps the starting symmetry unless such an order lowers it. All this is at 0 K, for perfectly ordered crystals, without zero-point energy, spin–orbit coupling, a Hubbard U or long-range dispersion forces. Here r²SCAN relaxes each crystal first and searches its magnetic orders. B3LYP then relaxes it again on a coarser k-mesh, and its energy is corrected to the usual mesh by the change that r²SCAN shows between the two. In HSE06, where we tested it, that leaves an error of about 2 meV per atom in an insulator, and up to 20 in a metal. Where both functionals give a crystal no moments and a gap of over 0.15 eV, and r²SCAN shows that the coarser mesh displaces its structure, that is corrected in the same way."}, "structure": {"cell": {"a": 8.047, "b": 14.584, "c": 19.28}, "sites": [["Cs", "4a", 0.1743, 0.2035, 0.1743], ["Cs", "4a", 0.2894, 0.1478, 0.5595], ["Zn", "4a", 0.0078, 1.0129, 0.3473], ["Sn", "4a", 0.0067, 0.4773, 0.6387], ["Sn", "4a", 0.2039, 0.4466, 0.9829], ["Sn", "4a", 0.2646, 0.4657, 0.3148], ["Se", "4a", 0.0047, 0.0764, 0.9745], ["Se", "4a", -0.0032, 0.0998, 0.7625], ["Se", "4a", 0.0247, 0.9366, 0.2284], ["Se", "4a", 0.0187, 0.89, 0.4377], ["Se", "4a", 0.2355, 0.6205, 0.1482], ["Se", "4a", 0.1877, 0.3691, 0.8614], ["Se", "4a", 0.1892, 0.614, 0.9349], ["Se", "4a", 0.2497, 0.1226, 0.36]], "relaxed_in": "B3LYP", "starting_structure": "a measured one from the Crystallography Open Database", "before_relaxation": {"space_group": "P2_12_12_1", "cell": {"a": 7.815, "b": 12.653, "c": 18.375}, "sites": [["Cs", "4a", 0.2308, 0.1818, 0.1561], ["Cs", "4a", 0.2489, 0.1285, 0.5534], ["Zn", "4a", 0.015, 0.9987, 0.3469], ["Sn", "4a", 0.0018, 0.4866, 0.6508], ["Sn", "4a", 0.2285, 0.4298, 0.9851], ["Sn", "4a", 0.2385, 0.4483, 0.3186], ["Se", "4a", 0.0099, 0.1189, 0.9552], ["Se", "4a", 0.0125, 0.1146, 0.7405], ["Se", "4a", 0.0327, 0.8893, 0.2356], ["Se", "4a", 0.0377, 0.8777, 0.4527], ["Se", "4a", 0.2321, 0.62, 0.1561], ["Se", "4a", 0.2399, 0.357, 0.8555], ["Se", "4a", 0.2422, 0.6245, 0.9492], ["Se", "4a", 0.2482, 0.1313, 0.3517]]}}, "values": {"volume_Å3_per_atom": 40.41, "density_g_per_cm3": 3.87, "formation_energy_eV_per_atom": -0.792, "band_gap_eV": 2.58, "least_direct_gap_eV": 2.58, "magnetic_order": "none"}, "measured": ["The calculation began from the structure of COD 4001812 (Morris et al., Chemistry of Materials, 2013, doi:10.1021/cm401817r)."], "notes_on_the_results": {"notes": ["Relaxed Cs₂ZnSn₃Se₈: space group P2_12_12_1, 56 atoms in the primitive cell, 40.41 Å³ per atom, 3.87 g/cm³", "Neighbours: Cs1 has 8 Se at 3.80 to 4.49 Å [1 more Se at 4.91 Å]. Cs2 has 7 Se at 3.79 to 4.23 Å [1 more Se at 4.62 Å]. Zn has 4 Se at 2.50 to 2.55 Å [ZnSe₄ tetrahedron, angles 102 to 117°]. Sn1, Sn2 and Sn3 have 4 Se at 2.50 to 2.62 Å [SnSe₄ tetrahedron, angles 95 to 120°]. Se1 and Se6 have 2 Sn at 2.58 to 2.62 Å (84 to 99° apart) and 2 Cs at 4.01 to 4.49 Å. Se2 has 2 Sn at 2.57 and 2.61 Å (99° apart) and 1 Cs at 4.05 Å. Se3 has 1 Sn at 2.51 Å, 1 Zn at 2.55 Å (Sn–Se–Zn 100°) and 3 Cs (1 at 3.79, 1 at 4.20 and 1 at 4.21 Å). Se4 and Se5 have 1 Sn at 2.50 to 2.52 Å, 1 Zn at 2.50 to 2.51 Å (Sn–Se–Zn 100 to 107°) and 1 Cs at 3.79 to 3.80 Å. Se7 has 2 Sn at 2.61 and 2.62 Å (84° apart) and 3 Cs (1 at 3.88 and 2 at 4.23 Å). Se8 has 1 Sn at 2.53 Å, 1 Zn at 2.53 Å (Sn–Se–Zn 105°) and 2 Cs at 3.82 and 3.88 Å. The shortest Sn–Sn distance is 3.49 Å and Zn–Sn 3.82 Å.", "DFT ends in this structure both from the starting structure and from a learned potential's guess. Those two relaxations were in r²SCAN, from whose result B3LYP went on.", "Formation energy: −0.792 eV per atom, from bcc Cs (space group Im-3m), hcp Zn (space group P6_3/mmc), grey Sn (space group Fd-3m) and trigonal Se (space group P3_121).", "Magnetism: no moments.", "r²SCAN had relaxed the crystal to 34.32 Å³ per atom.", "Band gap (B3LYP): 2.58 eV, direct, at Γ. The valence bands are as high at the zone-boundary point k = (0, 0.5, 0.5), to within 0.01 eV. On this structure r²SCAN's gap is 1.78 eV, and direct. Here k is in the reciprocal axes of the conventional cell."]}, "run_times": {"this_calculation": ["The learned potential PET-MAD, first guess at the structure, which DFT may not use (56 atoms): 26 s on 4 vCPUs (AMD EPYC).", "r²SCAN single point, 4 runs (56 atoms): from 41 s (6 k-points, spin-polarised) to 84 s (24 k-points) on 16 vCPUs, summing to 4.1 min.", "r²SCAN single point (56 atoms, 2 k-points): 42 s on 4 vCPUs (Intel Xeon).", "r²SCAN relaxation, 2 runs (56 atoms): 47 s (4 k-points, 8 steps) and 60 s (6 k-points, 7 steps) on 16 vCPUs.", "B3LYP relaxation, 2 runs (56 atoms, 2 k-points): 53 s (2 steps) and 2.4 min (9 steps) on 32 vCPUs (AMD EPYC).", "r²SCAN single point with band energies, 2 runs (56 atoms, 6 k-points): 2.2 min (bands at 33 k-points) and 4.3 min (bands at 69 k-points) on 16 vCPUs (AMD EPYC).", "B3LYP single point with band energies (56 atoms, 2 k-points, bands at 1 k-point): 81 s on 32 vCPUs (AMD EPYC).", "Together these used 5.9 vCPU-hours."]}}